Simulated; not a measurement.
{"property": "XPS core-level shifts at a defect", "host": "α-Al₂O₃", "formula": "Al2O3", "space_group": "R-3c", "defect": "Mg on a site of Al next to N on a site of O", "symbol": "Mg_Al–N_O(+2)", "charge": 2, "series": ["Core-level shifts of Mg in α-Al₂O₃", "Core-level shifts of N in α-Al₂O₃", "Core-level shifts of the host's atoms around a guest on a site of Al next to N on a site of O in α-Al₂O₃"], "method": "Every value is calculated by DFT, and not measured, in the plane-wave PAW program VASP 6.6.1. The cell has 190 sites, on a lattice from r²SCAN in our DFT code, with one mean-value k-point, a cutoff of 410 eV and the PAW files Al_GW, Mg_GW, N and O. The start is the lowest state of this charge in an earlier search of many sites, shapes and spins, in r²SCAN and HSE06. Its relaxation is in the meta-GGA r²SCAN, as a closed shell. That state's bonds, charges and core levels are used to choose at most three atoms, within 5.5 Å of the defect. On that structure, r²SCAN, the screened hybrid HSE06 and the GGA PBEsol give each one's binding energy as the difference of two total energies (ΔSCF), without and with a whole core hole. Its electron leaves the cell, the valence electrons relax, and the atoms and the other core electrons are held. The hole has no spin, and there is no spin–orbit coupling. Such an energy holds a constant of the PAW file, so only its shift is given, from a reference in the same supercell. Our own code aligns each cell with the perfect one by its far atoms' core levels, and takes out the potential of a charged defect's images, as Kumagai and Oba's point charges (Phys. Rev. B 89, 195205) in the crystal's calculated static permittivity. Bader charges are from critic2, with the smooth valence density summed in the whole density's basins, so they can differ from all-electron ones. The warm-ups start from neutral atoms' density, which in a charged cell draws a harmless warning from VASP's mixer (BRMIX).", "definitions": "A positive shift is to a higher binding energy. It's that between two peaks of one sample, with one Fermi level, in the limit of few defects. A defect that moves the Fermi level also moves all the peaks together, which isn't counted. A charged defect's own potential is counted, with no screening by free carriers or by a nearby defect of the other sign. The initial-state part is from the Kohn–Sham core level in the ground state, and the screening part is the rest, which is negative where the electrons screen the hole better than at the reference. The final state is the one that an SCF with a closed shell reached, and there are no satellites, widths or intensities. Few atoms lie beside a dilute defect, so a shift doesn't show that its peak could be seen. A small v is a vacancy.", "lab_check": "This method missed its lab check, whose mark was a mean miss of 25%. On 36 shifts of a host's atom with one or two known bonds changed, r²SCAN's mean miss was 0.63 eV, or 56% of the measured shifts' mean size (59% in HSE06 and 52% in PBEsol). Of the 34 that were measured at 0.3 eV or more, it gave 33 the right sign and 1 almost no shift, but it gave the smaller shift of Si–H in silicon the wrong sign. All are lines of O, C, Si, Ge or As, so no metal's line was checked, and none was measured at a lone defect in a bulk crystal. They are of the same bond at a surface, at an interface or in a film, where its strain, screening and charge differ. Our shift was too large in 13 of the 14 where our defect was charged (mostly O–H), and too small in 15 of the 22 where it was neutral. On 6 shifts between two forms of a guest, mostly in heavily doped or implanted samples, r²SCAN's mean miss was 2.55 eV (89%), with every sign right. Most of that miss is from two shifts in SiO₂ between forms of opposite charge, which it made about 2.5 times too large.", "known_error": "In our tests in r²SCAN, a cell about twice as large moved 35 shifts at 16 charged defects by a mean 0.02 eV (1.5% of their mean size) and at most 0.08, and 12 shifts at 6 neutral ones by a mean 0.04 eV (6%) and at most 0.15, at a deep defect in silicon. A cutoff of 600 eV with harder PAW files for the light elements moved 20 shifts by a mean 0.01 eV (0.7%). Like atoms' core levels in the perfect cells differ by up to 0.04 eV, and mostly by under 0.01, so a shift of under 0.1 eV means little. Searching 61 defects again, with three times the random moves, found a lower state at 7 of their 183 stable charges (4%).", "notes": ["In our test on one pair of gas molecules, the frozen core of this PAW file for Mg made the Mg 2p shift 13% larger than all-electron ΔSCF's in PySCF."], "lines": [{"line": "Mg 2p", "atom": "Mg1", "which": "the defect's own Mg", "neighbours_in_r²SCAN": "5 O at 1.87 to 2.13 Å and 1 N at 2.13 Å", "Bader_charge_in_r²SCAN_e": 1.65, "against": "the line of Mg_Al(-1) in the same crystal", "shift_eV": {"r²SCAN": 1.8, "HSE06": 1.81, "PBEsol": 1.73}, "agreement_between_methods": "The three methods agree on the sign. They span 0.08 eV, or 4% of their mean size.", "parts_in_r²SCAN_eV": {"initial_state": 1.83, "screening": -0.03}, "alignment_and_images_included_in_r²SCAN_eV": 1.01, "reference_sites_in_r²SCAN": [{"neighbours": "6 O at 1.95 to 2.09 Å", "Bader_charge_e": 1.66}]}, {"line": "N 1s", "atom": "N2", "which": "the defect's own N", "neighbours_in_r²SCAN": "2 O at 1.49 to 1.50 Å, 2 Al at 2.09 to 2.20 Å and 1 Mg at 2.13 Å", "Bader_charge_in_r²SCAN_e": -0.43, "against": "the line of N_O(-1) in the same crystal", "shift_eV": {"r²SCAN": 8.25, "HSE06": 8.37, "PBEsol": 7.86}, "agreement_between_methods": "The three methods agree on the sign. They span 0.51 eV, or 6% of their mean size.", "parts_in_r²SCAN_eV": {"initial_state": 8.44, "screening": -0.19}, "alignment_and_images_included_in_r²SCAN_eV": 1.0, "reference_sites_in_r²SCAN": [{"neighbours": "4 Al at 1.82 to 1.89 Å", "Bader_charge_e": -2.32}]}, {"line": "O 1s", "atom": "O4", "which": "the O whose bonds the defect changes most, or one of several such, which is on or near a site of its own, 1.5 Å from the nearest part of the defect", "neighbours_in_r²SCAN": "1 N at 1.50 Å, 2 Al at 1.91 to 2.01 Å and 1 Mg at 2.07 Å", "Bader_charge_in_r²SCAN_e": -1.08, "against": "the line of O in the perfect crystal", "shift_eV": {"r²SCAN": 3.0, "HSE06": 3.07, "PBEsol": 2.93}, "agreement_between_methods": "The three methods agree on the sign. They span 0.14 eV, or 5% of their mean size.", "parts_in_r²SCAN_eV": {"initial_state": 3.49, "screening": -0.49}, "alignment_and_images_included_in_r²SCAN_eV": 0.64, "reference_sites_in_r²SCAN": [{"neighbours": "4 Al at 1.86 to 1.97 Å", "Bader_charge_e": -1.67}]}], "structure_in_r²SCAN": {"shape": "One Mg lies on a 6-fold site of Al, with 5 O at 1.87 to 2.13 Å and 1 N at 2.13 Å. One N lies between the sites, with 2 O at 1.49 to 1.50 Å, 2 Al at 2.09 to 2.20 Å and 1 Mg at 2.13 Å. A 4-fold site of O is empty, 1.98 Å from the Mg and 1.13 Å from the N. Those two atoms are 2.13 Å apart. Of the host's other atoms, these have drawn apart: O–Al from 1.97 to 2.64 Å.", "largest_force_eV_per_Å": 0.03, "triplet_above_the_closed_shell_at_this_structure_and_k_point_eV": 3.97, "nearest_and_most_shifted_atoms": {"columns": "atom, x, y and z (Å from the defect's middle), Bader charge (e), and initial-state shift (eV; Al 2p, Mg 2p, N 1s and O 1s) from its own site in the perfect crystal, or for one of the defect's own atoms from its reference", "rows": ["Mg1 0.483 -1.202 0.234 +1.65 +1.83", "N2 -0.015 0.864 0.327 -0.43 +8.44", "O3 -0.914 1.600 1.259 -1.10 +3.76", "O4 1.041 0.472 1.323 -1.08 +3.49", "O5 -0.338 -2.661 -0.597 -1.65 +0.05", "O6 2.201 -0.868 -0.611 -1.65 +0.21", "O7 1.166 -2.324 1.688 -1.65 +0.34", "Al8 0.591 1.862 -1.401 +2.50 +0.94", "Al9 -2.035 0.151 0.822 +2.49 +1.10", "O10 -1.060 -1.085 1.694 -1.66 +0.47", "Al11 -2.045 0.345 -2.012 +2.49 +0.93", "O12 -2.571 1.526 -0.574 -1.67 +1.13", "O13 -2.585 -0.920 -0.566 -1.68 +1.24", "Al14 0.522 1.812 2.578 +2.51 +1.10", "O15 -0.982 1.694 -2.646 -1.67 +0.98", "O16 2.232 1.673 -0.625 -1.67 +0.51", "O17 -0.318 2.975 3.748 -1.67 +1.11", "O18 -3.287 3.018 1.592 -1.67 +1.06"]}, "references": {"Mg_Al(-1)": "One Mg lies on a 6-fold site of Al, with 6 O at 1.95 to 2.09 Å.", "N_O(-1)": "One N lies on a 4-fold site of O, with 4 Al at 1.82 to 1.89 Å."}, "primitive_cell_Å": ["-4.7596 0.0000 0.0000", "2.3798 -4.1219 0.0000", "-2.3798 1.3740 4.3321"], "supercell_matrix": [[-2, -3, -1], [0, 2, -1], [3, 0, -1]], "nearest_image_Å": 12.7}, "run_times": ["r²SCAN relaxation in VASP, with core levels and a triplet's single point, 3 runs (190 atoms): 475 to 739 s each on 16 vCPUs (AMD EPYC).", "r²SCAN relaxation of the perfect cell in VASP, with core levels and Bader charges (190 atoms): 284 s on 16 vCPUs (AMD EPYC).", "r²SCAN single point in VASP, and its Bader charges in critic2, 4 runs (190 atoms): 181 to 248 s each on 16 vCPUs (AMD EPYC, Intel Xeon).", "r²SCAN single points without a core hole and with each, in VASP, from a semilocal warm-up, 4 runs (190 atoms): 305 to 2,400 s each on 16 vCPUs (AMD EPYC, Intel Xeon).", "HSE06 single point without a core hole, in VASP, from a semilocal warm-up, 4 runs (190 atoms): 820 to 1,522 s each on 16 vCPUs (AMD EPYC, Intel Xeon).", "HSE06 single point with a core hole, in VASP, from a semilocal warm-up, 6 runs (190 atoms): 828 to 1,485 s each on 16 vCPUs (AMD EPYC, Intel Xeon).", "PBEsol single points without a core hole and with each, in VASP, from a semilocal warm-up, 4 runs (190 atoms): 229 to 361 s each on 16 vCPUs (AMD EPYC).", "PBEsol single point without a core hole, in VASP, from a semilocal warm-up (190 atoms): 63 s on 16 vCPUs (Intel Xeon)."]}